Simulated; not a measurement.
{"formula": "YVS3", "space_group": "Pnma", "property": "orbital make-up of the electronic states", "method": {"name": "r²SCAN, with Löwdin's projections of the states", "program": "our DFT code", "known_error": "In our tests on 61 crystals, our DFT code and VASP agreed within 0.05 eV on a centre and 1 point on a share nine times in ten, but another choice of orbitals often changes a share by 10 to 60% of itself, and typically moves a centre by 0.1 eV, or by 0.3 for an early metal's d and 0.7 for a metal's p."}, "notes": ["Our DFT code projects the states on free atoms' orbitals, made orthogonal by Löwdin's method, and our own script averages over energy, so counts and shares are approximate.", "A shell's centre is the mean energy of the middle 80% of its filled states, over all its element's atoms, and its marks are the means around their 10% and 90% points. Its count includes its share of the bonds, so a formally empty shell has one too.", "Energies are from the valence-band top, and states are counted down to −17 eV. A shell may have gaps between its marks, so its centre is a mean and needn't be a level. Weight in a distant band can pull a mark far out, and the centre too.", "The shares of the highest filled and the lowest empty state are means over any states that are degenerate with them. Those within 0.3 eV can differ, since a flatter band nearby can outweigh that state.", "The rest of the states lies in shells that aren't named, such as most elements' outer s, or in no orbital, as between the atoms. Most metals' empty p shells aren't projected on, so their neighbours' counts and shares take in part of that weight.", "The d shell of Y is wide enough to take in part of the neighbours' states, so its weight in the filled states can be too high.", "The remaining notes are on the crystal's structure and ground state.", "r²SCAN can choose the wrong magnetic order, or give one to a crystal that really has none."], "caution": "The crystal's structure or ground state is in some doubt; see the notes after the results.", "structure": {"cell": {"a": 6.804, "b": 9.085, "c": 6.239}, "sites": [["Y", "4c", 0.1023, 0.25, 0.4586], ["V", "4a", 0, 0, 0], ["S", "4c", 0.4697, 0.25, 0.6301], ["S", "8d", 0.1868, 0.56, 0.6747]], "relaxed_in": "r²SCAN", "starting_structure": "a calculated one from the Alexandria database"}, "values": {"filled_shells": {"Y 4d": {"electrons_per_atom": 1.8, "centre_eV": null, "lower_mark_eV": null, "upper_mark_eV": -1.5}, "V 3d": {"electrons_per_atom": 3.6, "centre_eV": -2.03, "lower_mark_eV": -5.3, "upper_mark_eV": -0.2}, "S 3p": {"electrons_per_atom": 4.7, "centre_eV": -3.11, "lower_mark_eV": -4.9, "upper_mark_eV": -1.4}}, "shares_within_0.3_eV_of_the_valence_band_top_percent": {"V 3d": 66, "S 3p": 27, "Y 4d": 4, "the rest": 2}, "shares_within_0.3_eV_of_the_conduction_band_bottom_percent": {"V 3d": 72, "S 3p": 21, "Y 4d": 3, "the rest": 3}, "shares_of_the_highest_filled_state_percent": {"V 3d": 64, "S 3p": 31, "Y 4d": 3, "the rest": 2}, "shares_of_the_lowest_empty_state_percent": {"V 3d": 77, "S 3p": 17, "Y 4d": 3, "the rest": 3}, "other_spins_edge_below_the_valence_band_top_eV": 0.5, "other_spins_edge_above_the_conduction_band_bottom_eV": 0.84, "top_and_bottom_have_opposite_spins": false}, "ground_state": {"method": "r²SCAN", "program": "our DFT code", "energy_above_hull_meV_per_atom": 31, "magnetic_order": "ferromagnetic"}, "notes_on_the_results": {"notes": ["Part of Y 4d lies far down, among the s bands, which pull its lower mark down to −12.7 eV, and can pull its centre too, which comes out at −4.44 eV, so neither is given as a value.", "The remaining notes are on the crystal's structure and ground state.", "Calculated moments can open a gap as narrow as this crystal's in one that is really a metal, as r²SCAN's do in TaSe₂, though a real gap may also be wider."]}, "run_times": {"this_property": ["Our DFT code, r²SCAN single point with density of states (20 atoms, 100 k-points, 432-point k-mesh for the density of states, spin-polarised): 85 s on 16 vCPUs (AMD EPYC)."]}}